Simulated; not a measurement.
{"formula": "ScNbS4", "space_group": "C2/m", "property": "electric field gradients and quadrupole couplings", "method": {"name": "r²SCAN+rVV10", "program": "dft", "known_error": "In our tests on 74 crystals, 83 quadrupole couplings of various elements lay typically 10% from the measured ones, and within 25% four times in five, though small ones can be far off."}, "notes": ["The gradients are for atoms at rest. Vzz is the tensor's principal value of largest size. A coupling is the size of eQVzz/h, for the isotope's tabulated quadrupole moment Q (Stone, IAEA, INDC(NDS)-0833, 2021). A site's number counts its element's sites in the structure's order."], "caution": "Some of these results are doubtful; see the notes after them.", "values": {"sites": {"Sc": {"Vzz_1e21_V_per_m2": 1.34, "asymmetry": 0.75, "isotope": "45Sc", "quadrupole_coupling_size_MHz": 7.14, "highest_NQR_line_MHz": 1.44}, "Nb": {"Vzz_1e21_V_per_m2": -6.94, "asymmetry": 0.56, "Vzz_axis": "towards a neighbouring S", "isotope": "93Nb", "quadrupole_coupling_size_MHz": 53.7, "highest_NQR_line_MHz": 8.72}, "S1": {"Vzz_1e21_V_per_m2": -2.91, "asymmetry": 0.53, "isotope": "33S", "quadrupole_coupling_size_MHz": 4.89, "highest_NQR_line_MHz": 2.56}, "S2": {"Vzz_1e21_V_per_m2": -0.39, "asymmetry": 0.49, "isotope": "33S", "quadrupole_coupling_size_MHz": 0.661, "highest_NQR_line_MHz": 0.344}}}, "structure": {"cell": {"a": 13.067, "b": 3.547, "c": 6.202, "beta": 118.35}, "sites": [["Sc", "2a", 0, 0, 0], ["Nb", "2d", 0, 0.5, 0.5], ["S", "4i", 0.1253, 0, 0.7814], ["S", "4i", 0.3767, 0, 0.6943]], "relaxed_in": "r²SCAN+rVV10", "starting_structure": "a calculated one from the Alexandria database"}, "ground_state": {"method": "r²SCAN+rVV10", "program": "dft", "energy_above_hull_meV_per_atom": 78, "magnetic_order": "none"}, "notes_on_the_results": {"notes": ["By Löwdin's projections, Nb's d orbitals hold 3.73 electrons, and dxy + dx²−y² − (dxz + dyz)/2 − dz² is −0.07, with z along the axis of Vzz. These counts move charge from anions to cations, so they compare only between sites with like neighbours, and to about 0.03 electron. A positive imbalance makes Vzz more positive, but uneven p orbitals, which aren't counted, often outweigh it.", "At Sc, S1 and S2, a coarser mesh of k-points may change the gradient by up to a quarter, or by 0.04 × 10²¹ V/m² where it is small.", "The remaining notes are on the crystal's structure and ground state.", "The ground state's bands, in r²SCAN+rVV10, touch or overlap only slightly, and that functional can close a real gap."]}, "run_times": {"this_property": ["r²SCAN+rVV10 single point with electric field gradients, 2 runs (6 atoms): 12 s (1,536 k-points) and 17 s (3,136 k-points) on 16 vCPUs (AMD EPYC).", "r²SCAN+rVV10 single point (6 atoms, 768 k-points): 10 s on 16 vCPUs (AMD EPYC).", "Together these used 10 vCPU-minutes."]}}